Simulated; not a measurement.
{"formula": "Y3Mg2Cu3", "space_group": "P6_3/mcm", "property": "plasma frequency and Fermi velocity", "method": {"name": "r²SCAN", "program": "The DFT code and BoltzTraP2 26.3.1", "known_error": "In our tests on 28 metals, its plasma frequencies missed the measured ones by 13% in the median and were mostly too high, most of all in the magnets Fe and FeSn, at 1.7 and 2.6 times the measured."}, "notes": ["BoltzTraP2 interpolated the bands from 2304 irreducible k-points. The sums over the Fermi surface are at 300 K, without spin–orbit coupling. The plasma frequency is Drude's, unscreened. All electrons are taken to have one mean free path λ, which isn't calculated. Correlations that make electrons heavier are left out.", "These are the figures of the magnetic order that is given, and can change much with that order."], "caution": "The crystal's structure or ground state is in some doubt; see the notes after the results.", "structure": {"cell": {"a": 8.324, "c": 5.671}, "sites": [["Y", "6g", 0.267, 0, 0.25], ["Mg", "4d", "1/3", "2/3", 0], ["Cu", "6g", 0.6051, 0, 0.25]], "relaxed_in": "r²SCAN", "starting_structure": "a calculated one from the Alexandria database"}, "values": {"plasma_frequency_eV": 2.6, "rms_fermi_velocity_1e5_m_per_s": 2.85, "resistivity_times_mean_free_path_1e-16_ohm_m2": 22.4, "lowest_plasma_frequency_eV": 2.44, "highest_plasma_frequency_eV": 2.89, "resistivity_times_mean_free_path_along_best_axis_1e-16_ohm_m2": 17.8, "resistivity_times_mean_free_path_along_worst_axis_1e-16_ohm_m2": 25.7, "spin_polarisation_of_current_percent": 2}, "ground_state": {"method": "r²SCAN", "program": "dft", "energy_above_hull_meV_per_atom": 30, "magnetic_order": "ferromagnetic", "kind_of_order_is_decided_in_this_method": false}, "notes_on_the_results": {"notes": ["The plasma frequency is 2.44 eV in the ab plane and 2.89 along c, with a root mean square of 2.60.", "The resistivity times λ is 25.7 × 10⁻¹⁶ Ω m² in the ab plane and 17.8 along c, with a harmonic mean of 22.4.", "The mean plasma frequency is 1.86 eV for the majority spin and 1.82 eV for the minority spin, which add in squares. In these sums the two spins have 0.34 and 0.34 states per eV and atom, with root-mean-square velocities of 2.86 and 2.83 × 10⁵ m/s. With one relaxation time, the current's spin polarisation is 2%, in favour of the majority spin.", "The remaining notes are on the crystal's structure and ground state.", "The magnetic order is undecided, since the lowest states are too close to rank with confidence. DFT often gives a metal weak moments that the real one lacks, so this one's may not be real."]}, "run_times": {"this_property": ["r²SCAN single point with band energies, 18 runs (16 atoms, 324 k-points, spin-polarised): from 21 s (bands at 70 k-points) to 2.4 min (bands at 384 k-points) on 16 vCPUs, summing to 27 min.", "BoltzTraP2, band interpolation and Boltzmann transport, 6 runs (16 atoms, 16 bands): from 5 s (35 irreducible k-points) to 85 s (2,304 irreducible k-points) on 4 vCPUs (AMD EPYC), summing to 2.1 min.", "Together these used 7.4 vCPU-hours."]}}